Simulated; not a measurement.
{"formula": "Tl3TbBi2Te6", "space_group": "C2/m", "property": "effective masses", "method": {"name": "r²SCAN+rVV10 without spin–orbit coupling or phonons, as the bare bands' conductivity masses, averaged over each edge's carriers at 300 K", "program": "Our DFT code and BoltzTraP2 26.3.1", "known_error": "We have no test with 4f electrons in the core, and in our tests on two lead chalcogenides, of whose gaps spin–orbit coupling takes much, masses without it were about four times the measured ones or more."}, "notes": ["A carrier's mass is the harmonic mean over directions.", "The distance to the next band is the least at one k-point, among the states within 0.1 eV of the edge.", "Spin–orbit coupling on its heavy atoms can change the masses markedly.", "Real 4f levels, which are left out, can lie within the gap, and then take the place of a band edge.", "Coordinates of k are in the reciprocal axes of the conventional cell.", "The remaining notes are on the crystal's structure and ground state.", "Tb is calculated as trivalent, with its 4f electrons held in the core, so their moment and levels are left out. Its PAW file is pslibrary's, regenerated with an added f projector that was set by agreement with VASP.", "Without spin–orbit coupling, the gap in r²SCAN+rVV10 of a compound of Pb, Bi or Po can be far wider than the real one, as it is in PbTe and Bi₂Te₃."], "caution": "Some of these results are doubtful; see the notes after them.", "structure": {"cell": {"a": 7.786, "b": 13.485, "c": 8.337, "beta": 108.13}, "sites": [["Tl", "2a", 0, 0, 0], ["Tl", "4g", 0, 0.3332, 0], ["Tb", "2d", 0, 0.5, 0.5], ["Bi", "4h", 0, 0.1664, 0.5], ["Te", "4i", 0.2442, 0, 0.7206], ["Te", "8j", 0.2387, 0.3353, 0.7219]], "relaxed_in": "r²SCAN+rVV10", "starting_structure": "a calculated one from the Alexandria database"}, "values": {"electron_mass_mₑ": 0.24, "electron_masses_by_direction_mₑ": {"at 12° from [10−1]": 0.11, "along b": 0.48, "at 16° from [101]": 0.67}, "electron_density_of_states_mass_mₑ": 0.34, "effective_density_of_conduction_states_at_300_K_per_cm3": 5e+18, "conduction_bottom_at": "zone-boundary point k = (0, 1, 0)", "distance_to_the_next_conduction_band_eV": 0.21, "hole_mass_mₑ": 0.62, "hole_masses_by_direction_mₑ": {"at 5° from the normal to the ab plane": 0.41, "at 5° from a": 0.74, "along b": 1.0}, "hole_density_of_states_mass_mₑ": 1.0, "effective_density_of_valence_states_at_300_K_per_cm3": 2.5e+19, "valence_top_at": "zone-boundary point k = (0, 0, 0.5)", "distance_to_the_next_valence_band_eV": 0.75}, "ground_state": {"method": "r²SCAN+rVV10", "program": "our DFT code", "energy_above_hull_meV_per_atom": 7, "magnetic_order_without_4f_moments": "none"}, "notes_on_the_results": {"notes": ["Spin–orbit coupling, which is left out, may take much of so narrow a gap or invert it, which would make these masses false.", "The remaining notes are on the crystal's structure and ground state.", "A further run in VASP shows that spin–orbit coupling may open, close or invert a gap in the ground state."]}, "run_times": {"this_property": ["Our DFT code, r²SCAN+rVV10 single point with band energies, 6 runs (12 atoms, 63 k-points): from 21 s (bands at 46 k-points) to 78 s (bands at 320 k-points) on 16 vCPUs (Intel Xeon), summing to 5.2 min.", "Our DFT code, r²SCAN+rVV10 single point with band energies (12 atoms, 63 k-points, bands at 1 k-point): 30 s on 4 vCPUs (Intel Xeon).", "BoltzTraP2, band interpolation and Boltzmann transport (12 atoms, 4 bands, 761 irreducible k-points): 36 s on 4 vCPUs (AMD EPYC).", "Together these used 88 vCPU-minutes."]}}